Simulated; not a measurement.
{"formula": "MnGaPa2O8", "space_group": "C2/m", "property": "refractive index and optical absorption", "method": {"name": "r²SCAN by independent particles, moved to HSE06's gap, without excitons, local fields, phonons or spin–orbit coupling", "program": "dft", "known_error": "We have no test on magnets, and in our tests on 54 other crystals with direct gaps over 1.2 eV, it missed the refractive index measured below the gap by 3% on average."}, "notes": ["In a magnet one shift for all transitions is crude, and those within an ion's own shell, which colour many such crystals, are missing. If p, d or f levels of Pa form a band edge, spin–orbit coupling mixes them, which can brighten a weak or forbidden transition, though not one that parity forbids, and can shrink the spread between polarisations. r²SCAN misplaces the f levels of Pa, so the transitions from or to them are unreliable.", "Spin–orbit coupling, which is left out, narrows the band gap by an estimated 0.07 eV, and may move the onsets by as much.", "The onsets share the error of HSE06's gap. In our tests on 44 magnetic insulators of 3d metals, HSE06 missed the measured gap, mostly an edge of absorption, by 0.7 eV on average, and was usually too wide.", "The remaining notes are on the crystal's structure and ground state.", "Few compounds of Pa have been made, so a missing competing phase is likelier than usual.", "r²SCAN can choose the wrong magnetic order, or give one to a crystal that really has none."], "caution": "The crystal's structure or ground state is in some doubt; see the notes after the results.", "values": {"refractive_index_at_long_wavelengths": 2.12, "electronic_permittivity": 4.49, "refractive_index_at_589_nm": 2.18, "refractive_index_at_589_nm_by_polarisation": {"along b": 2.1, "at 39° from c": 2.13, "at 44° from a": 2.29}, "birefringence_at_long_wavelengths": 0.176, "birefringence_at_589_nm": 0.194, "abbe_number": 27, "onset_of_direct_absorption_at_1_per_μm_eV": 3.68, "onset_above_band_gap_eV": 0.28, "onset_of_direct_absorption_at_10_per_μm_eV": 4.79, "direct_absorption_at_589_nm_per_μm": 0, "efficiency_of_an_ideal_solar_cell_0.5_μm_thick_by_direct_absorption_percent": 0.7}, "structure": {"cell": {"a": 6.772, "b": 6.432, "c": 7.148, "beta": 95.26}, "sites": [["Mn", "2a", 0, 0, 0], ["Ga", "2c", 0, 0, 0.5], ["Pa", "4i", 0.4945, 0, 0.2512], ["O", "4g", 0, 0.2935, 0], ["O", "4h", 0, 0.2956, 0.5], ["O", "4i", 0.1787, 0, 0.2286], ["O", "4i", 0.1994, 0, 0.7119]], "relaxed_in": "r²SCAN", "starting_structure": "a calculated one from the Alexandria database"}, "ground_state": {"method": "r²SCAN", "program": "dft", "energy_above_hull_meV_per_atom": 114, "magnetic_order": "antiferromagnetic"}, "notes_on_the_results": {"notes": ["Every transition is moved up by 1.33 eV, which makes the least direct gap 3.53 eV, as in HSE06. The band gap in HSE06 is 3.40 eV, and without phonons nothing is absorbed between the two.", "The transition across r²SCAN's least direct gap is forbidden or nearly so: its Kane energy 2|p|²/m is under 0.01 eV. The first transition at that point whose mean Kane energy is 1 eV or more lies 2.25 eV higher.", "Some polarisation reaches 1 per μm at 3.62 eV, and at 4.48 eV all of them do, a spread of 0.86 eV. The first polarisation lies at 18° from a and the last at 37° from c, 65° apart.", "Up to 11 eV, the mean ε₂, smoothed by 0.1 eV, has peaks of 4.9 at 7.0 eV and 4.6 at 9.9 eV.", "The remaining notes are on the crystal's structure and ground state.", "Without a U, the gap in r²SCAN of a compound with moments on an open d shell can be several times too narrow."]}, "run_times": {"this_property": ["HSE06 single point with band energies (24 atoms, 30 k-points, bands at 5 k-points, spin-polarised): 9.3 min on 16 vCPUs (Intel Xeon).", "r²SCAN single point with independent-particle optics, 2 runs (24 atoms, 128 k-points, spin-polarised): 38 s (1 k-point for the optics, 92 empty bands) and 34 min (127 empty bands, k·p interpolation between the k-points) on 16 vCPUs (Intel Xeon).", "Together these used 12 vCPU-hours."]}}